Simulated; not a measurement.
{"series": "Competing phases: rutile TiO₂ with 1 Gd for Ti in 8 formula units, made neutral, in the lowest arrangement found, stress-free", "what_changes": "what makes it neutral", "about": "These values are gathered from the members' own records, and the series may have further members that aren't given here. A pair of members is compared in the methods that have both. The methods disagree on it if two put it in opposite orders, each by more than any stated margin, and it's otherwise too close to tell if one is within that margin. Signs are counted likewise. A percentage is null where the mean size is within the margin. Agreement between methods doesn't show that they're right.", "quantities": [{"quantity": "the anatase phase's energy over the rutile one's, in meV per formula unit", "methods_and_checks": ["DFT in VASP at 0 K, in small ordered cells, from structures that the learned potential PET-MAD proposed. Each functional has its own relaxations, but for HSE06, which is on the r²SCAN+rVV10 structures. Of the checks against measurements that bear on such cells, r²SCAN+rVV10 passed none and missed 1, as the members' records say. A doped cell is one arrangement in one shape of cell, either of which can decide the sign of a change. Every method here puts undoped anatase, brookite and α-PbO₂-type TiO₂ below rutile, though all three are measured to lie above it."], "members": [{"member": "1 F for O", "note": "The rutile cell ends in another form in the LDA than in r²SCAN+rVV10 and PBEsol, so their values are for different structures, in which some distances differ by about 1.8 Å or more, even at one volume. The rutile cell is partly rebuilt, since in PBEsol its framework has 1 bond that the ideal phase lacks. ", "r²SCAN+rVV10": -41.3, "PBEsol": -86.4, "LDA": -69.5, "HSE06": -117.3}, {"member": "1 Ta for Ti", "note": "As the cell repeats, its added Gd and Ta atoms form endless rows of sites under 4.7 Å apart. ", "r²SCAN+rVV10": -25.4, "PBEsol": -79.8, "LDA": -53.6, "HSE06": -115.8}, {"member": "1 interstitial H", "r²SCAN+rVV10": -6.4, "PBEsol": -54.2, "LDA": -35.4, "HSE06": -82.3}], "agreement": {"margin": 1.5, "all methods": {"on_each_member's_sign": {"agree": 3, "disagree": 0}, "on_each_pair's_order": {"agree": 2, "disagree": 0, "too_close_to_tell": 1}}, "PBEsol against r²SCAN+rVV10": {"on_each_member's_sign": {"agree": 3, "disagree": 0}, "on_each_pair's_order": {"agree": 3, "disagree": 0}, "mean_difference": -49.1, "mean_absolute_difference_as_percent_of_the_mean_size": 201.5, "mean_absolute_difference_in_changes_between_members_as_percent_of_their_mean_size": 26.6}, "LDA against r²SCAN+rVV10": {"on_each_member's_sign": {"agree": 3, "disagree": 0}, "on_each_pair's_order": {"agree": 3, "disagree": 0}, "mean_difference": -28.5, "mean_absolute_difference_as_percent_of_the_mean_size": 116.8, "mean_absolute_difference_in_changes_between_members_as_percent_of_their_mean_size": 2.3}, "HSE06 against r²SCAN+rVV10": {"on_each_member's_sign": {"agree": 3, "disagree": 0}, "on_each_pair's_order": {"agree": 2, "disagree": 0, "too_close_to_tell": 1}, "mean_difference": -80.8, "mean_absolute_difference_as_percent_of_the_mean_size": 331.5, "mean_absolute_difference_in_changes_between_members_as_percent_of_their_mean_size": 41.5}}}, {"quantity": "the α-PbO₂-type phase's energy over the rutile one's, in meV per formula unit", "methods_and_checks": ["DFT in VASP at 0 K, in small ordered cells, from structures that the learned potential PET-MAD proposed. Each functional has its own relaxations, but for HSE06, which is on the r²SCAN+rVV10 structures. Of the checks against measurements that bear on such cells, r²SCAN+rVV10 passed none and missed 1, as the members' records say. A doped cell is one arrangement in one shape of cell, either of which can decide the sign of a change. Every method here puts undoped anatase, brookite and α-PbO₂-type TiO₂ below rutile, though all three are measured to lie above it."], "members": [{"member": "1 F for O", "note": "The rutile cell ends in another form in the LDA than in r²SCAN+rVV10 and PBEsol, so their values are for different structures, in which some distances differ by about 1.8 Å or more, even at one volume. The rutile cell is partly rebuilt, since in PBEsol its framework has 1 bond that the ideal phase lacks. The α-PbO₂-type cell is partly rebuilt, since its framework has 1 bond that the ideal phase lacks. ", "r²SCAN+rVV10": -58.0, "PBEsol": -35.6, "LDA": -58.4, "HSE06": -16.6}, {"member": "1 Ta for Ti", "note": "As the cell repeats, its added Gd and Ta atoms form endless rows of sites under 4.7 Å apart. The α-PbO₂-type cell is partly rebuilt, since its framework has 4 bonds that the ideal phase lacks. ", "r²SCAN+rVV10": -119.2, "PBEsol": -103.8, "LDA": -149.5, "HSE06": -66.4}], "agreement": {"margin": 1.5, "all methods": {"on_each_member's_sign": {"agree": 2, "disagree": 0}, "on_each_pair's_order": {"agree": 1, "disagree": 0}}, "PBEsol against r²SCAN+rVV10": {"on_each_member's_sign": {"agree": 2, "disagree": 0}, "on_each_pair's_order": {"agree": 1, "disagree": 0}, "mean_difference": 18.9, "mean_absolute_difference_as_percent_of_the_mean_size": 21.3, "mean_absolute_difference_in_changes_between_members_as_percent_of_their_mean_size": 11.4}, "LDA against r²SCAN+rVV10": {"on_each_member's_sign": {"agree": 2, "disagree": 0}, "on_each_pair's_order": {"agree": 1, "disagree": 0}, "mean_difference": -15.3, "mean_absolute_difference_as_percent_of_the_mean_size": 17.3, "mean_absolute_difference_in_changes_between_members_as_percent_of_their_mean_size": 48.9}, "HSE06 against r²SCAN+rVV10": {"on_each_member's_sign": {"agree": 2, "disagree": 0}, "on_each_pair's_order": {"agree": 1, "disagree": 0}, "mean_difference": 47.1, "mean_absolute_difference_as_percent_of_the_mean_size": 53.2, "mean_absolute_difference_in_changes_between_members_as_percent_of_their_mean_size": 18.6}}}]}